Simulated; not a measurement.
{"formula": "ZrSiO4", "space_group": "I4_1/amd", "property": "relaxed structure and ground state", "method": {"name": "r²SCAN+rVV10", "program": "dft", "in_general": "The crystal is relaxed with density functional theory in a plane-wave PAW code, using r²SCAN+rVV10, with spin. That is r²SCAN, a meta-GGA functional, with the nonlocal rVV10 term for dispersion forces. DFT starts from a learned potential's guess (PET-MAD or PET-OMat) where that lies near the starting structure, and from the starting structure too where the guess goes far. A few collinear magnetic orders are tried wherever a moment survives, and the relaxation keeps the starting symmetry unless such an order lowers it. All this is at 0 K, for perfectly ordered crystals, without zero-point energy, spin–orbit coupling or a Hubbard U."}, "values": {"volume_Å3_per_atom": 10.88, "density_g_per_cm3": 4.66, "formation_energy_eV_per_atom": -3.479, "cohesive_energy_eV_per_atom": 7.18, "band_gap_eV": 5.27, "least_direct_gap_eV": 5.51, "magnetic_order": "none"}, "structure": {"origin_choice": 2, "cell": {"a": 6.607, "c": 5.984}, "sites": [["Zr", "4a", 0, 0.75, 0.125], ["Si", "4b", 0, 0.25, 0.375], ["O", "16h", 0, 0.0656, 0.196]], "relaxed_in": "r²SCAN+rVV10", "starting_structure": "a measured one from the Crystallography Open Database", "before_relaxation": {"space_group": "I4_1/amd", "origin_choice": 2, "cell": {"a": 6.614, "c": 5.985}, "sites": [["Zr", "4a", 0, 0.75, 0.125], ["Si", "4b", 0, 0.25, 0.375], ["O", "16h", 0, 0.0658, 0.1954]]}}, "measured": ["Measured at an unlisted temperature: a = 6.604 Å and c = 5.978 Å (Kolesov et al., European Journal of Mineralogy, 2001; COD 9005518). The relaxed volume is 0.2% larger. In the measured cell, the relaxed fractional coordinates put every atom within 0.01 Å of its measured place.", "The calculation began from the structure of COD 9002555 (Finch et al., American Mineralogist 86, 681, 2001)."], "notes_on_the_results": {"notes": ["Relaxed ZrSiO₄: space group I4_1/amd, 12 atoms in the primitive cell, 10.88 Å³ per atom, 4.66 g/cm³", "Neighbours: Zr has 8 O (4 at 2.13 and 4 at 2.27 Å). Si has 4 O at 1.62 Å [SiO₄ tetrahedron, angles 97 to 116°]. O has 1 Si at 1.62 Å and 2 Zr at 2.13 and 2.27 Å. The shortest Zr–Si distance is 2.99 Å, Zr–Zr 3.63 Å and Si–Si 3.63 Å.", "Formation energy: −3.479 eV per atom, from ω-Zr (space group P6/mmm, lower in r²SCAN+rVV10 than its usual form), Si (space group Fd-3m) and O₂ molecules.", "Magnetism: no moments survive from a start with parallel spins.", "Band gap (r²SCAN+rVV10): 5.27 eV, indirect, from Γ to a point near k = (0.42, 0.39, 0.45). The least direct gap is 5.51 eV, at Γ. Here k is in the reciprocal axes of the conventional cell."]}, "run_times": {"this_calculation": ["r²SCAN+rVV10 single point, 2 runs (12 atoms): 6 s (7×7×7 k-mesh) and 10 s (4×4×4 k-mesh, spin-polarised) on 4 vCPUs (Intel Xeon).", "r²SCAN+rVV10 relaxation (12 atoms, 4×4×4 k-mesh, 7 steps): 23 s on 4 vCPUs (Intel Xeon).", "r²SCAN+rVV10 single point with band energies, 3 runs (12 atoms, 4×4×4 k-mesh): from 5 s (bands at 31 k-points) to 7 s (bands at 60 k-points) on 4 vCPUs (Intel Xeon), summing to 17 s.", "Together these used 3.7 vCPU-minutes."]}}